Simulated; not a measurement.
{"material": "amorphous SiO₂/largely crystalline HfO₂ with an oxide layer of 50% B and 50% Mg", "family": "dipole layers between amorphous silica and largely crystalline hafnia", "design": {"dopant": "Mg", "codopant": "B", "share": 50}, "added_cations_1e14_per_cm2": {"B": 3.63, "Mg": 3.63}, "method": "Learned potentials made this structure. NEP89 quenched the two films, and PET-MAD relaxed them, and then, with every mass set to 25 u, melted the middle of the stack at 5000 K, held it at 3200 K for 4.5 ps, cooled it to 1400 K in 9 ps and then to 100 K, and relaxed it. r²SCAN at 500 eV (PAW, Γ point, dipole correction) then relaxed it for up to 12 steps, towards 0.12 eV/Å. Atoms tagged 0 stayed where the potentials put them, and those tagged 2 moved as one body. The undoped stacks' and crystalline oxides' values were calculated beforehand in the DFT code, with the same PAW files. A threshold shift is the vacuum step of a blank, which is the same stack with a layer of HfO₂, less this stack's.", "check_against_measurements": "This method missed its check: for six elements, differences between mean shifts were 0.32 V off, where 0.25 was allowed and predicting no change gives 0.44. That supports a large change's direction, and not its size. The other quantities are unchecked.", "limits": "There is no silicon channel, gate metal or fixed charge, and the layer was put at the interface by hand. The potentials have no explicit long-range electrostatics. PET-MAD's energies favour large dipoles more than r²SCAN's do, so it probably exaggerates differences between layers. The slab's free faces can set its gap. The melt's height is fixed by an assumed volume for each oxide, which the added thickness mostly repeats.", "note": "This is one small glass. Its step scatters from glass to glass by 0.6 to 1.2 V, depending on the layer, so only the mean of many is a prediction. A state's shares are as the DFT code divides it among the atoms, and another division would give other shares.", "zero_of_the_shifts": "The blank only adds HfO₂ to HfO₂, which should shift nothing, yet its vacuum step lies 0.26 ± 0.05 V from that of the stack with no layer, for an unknown cause. So the zero of these shifts is unsure by about that much, and those from the blank were mostly more negative than the measured ones. This layer's mean shift is negative from the blank and positive from the stack with no layer, so the calculation doesn't show which way it moves a threshold.", "threshold_shift_of_all_cells_V": {"mean": -0.23, "standard_error": 0.079, "cells": 127, "mean_from_the_stack_with_no_layer": 0.039}, "r2SCAN": {"vacuum_step_hafnia_less_silica_eV": -2.651, "slab_gap_eV": 3.062, "highest_filled_state_shares": {"Si": 0.03, "O": 0.95, "Hf": 0.0, "B": 0.01, "Mg": 0.01}, "lowest_empty_state_shares": {"Si": 0.0, "O": 0.4, "Hf": 0.6, "B": 0.0, "Mg": 0.0}, "threshold_shift_V": 0.734, "largest_force_left_eV_per_angstrom": 0.11, "dopants": {"B": {"effective_coordination_number": 2.97, "oxygen_bond_angstrom": 1.37, "share_of_its_oxygens_on_Si": 0.67, "share_of_its_oxygens_on_Hf": 0.33}, "Mg": {"effective_coordination_number": 4.19, "oxygen_bond_angstrom": 2.019, "share_of_its_oxygens_on_Si": 0.53, "share_of_its_oxygens_on_Hf": 0.71}}, "Si_O_Si_bridges": 40, "oxygens_on_one_Si": 16, "O_O_bonds": 0}, "structure_from_the_learned_potentials": {"cell_angstrom": [10.5, 10.5, 28.0], "elements": "Si Si O O Si O Si O O O O O Si O O O Si O O O O Si O O Si O O O O O Si O O O O O O Si O O Si O O O Si O O O O O O Si O Si O O O Si O Si Si O Si Si Si Si Si O Si O Si O O O O Hf O Hf O O Hf O O Hf Hf Hf O Hf Hf O Hf O O O O O O O O Hf Hf O O O Hf Hf O Hf O O O O O Hf O O Hf Hf O O O Hf O O O O O Hf O O O Hf Hf O O O O Hf Hf Hf O O O O O O O O O O B O Mg Mg B O O O B Mg B Mg", "tags": "111011001010100101001111001110011000111011100111001000000111101000000110222122221111121121111222212122212212221121122211112111211122212211212121111111111111111111", "positions_angstrom": [[3.36, 5.867, 10.38], [0.625, 6.263, 14.762], [9.609, 6.885, 9.946], [8.092, 8.083, 7.568], [0.156, 2.769, 8.885], [9.602, 5.401, 17.114], [3.524, 4.917, 7.594], [3.116, 3.634, 6.65], [1.848, 5.691, 10.969], [4.098, 6.416, 5.102], [8.541, 2.175, 11.863], [0.769, 2.7, 5.673], [1.39, 4.657, 12.138], [2.774, 8.664, 6.072], [2.64, 6.227, 7.235], [7.718, 1.682, 9.446], [5.498, 5.743, 5.734], [10.412, 4.252, 9.586], [1.29, 6.825, 5.146], [4.812, 10.078, 5.666], [4.874, 9.49, 10.144], [9.068, 3.626, 12.279], [2.714, 3.702, 12.309], [3.242, 0.929, 10.704], [6.309, 0.128, 5.86], [5.06, 5.32, 7.241], [7.237, 5.782, 13.893], [4.456, 5.463, 11.534], [3.449, 4.764, 9.191], [6.863, 2.955, 7.303], [2.055, 2.389, 6.629], [5.149, 1.615, 9.094], [7.391, 7.95, 15.335], [10.346, 6.828, 7.487], [1.585, 2.335, 8.187], [8.13, 5.674, 8.581], [5.087, 3.162, 13.021], [8.438, 9.668, 12.671], [4.983, 0.197, 13.103], [6.619, 6.899, 5.678], [4.159, 4.438, 12.728], [10.206, 1.571, 9.885], [0.18, 3.6, 12.105], [3.594, 10.123, 8.101], [2.75, 7.057, 5.841], [1.267, 5.144, 15.839], [8.479, 4.763, 11.254], [4.46, 8.44, 14.509], [6.418, 1.572, 5.101], [9.166, 7.465, 5.246], [7.924, 8.097, 12.781], [3.431, 10.082, 6.495], [10.021, 4.987, 5.736], [7.791, 7.989, 5.961], [2.642, 0.963, 6.131], [6.151, 4.342, 5.127], [6.517, 0.387, 7.445], [8.069, 7.149, 14.089], [1.051, 5.621, 13.351], [4.144, 0.359, 9.517], [8.757, 1.221, 10.574], [9.66, 3.036, 7.656], [9.148, 5.271, 9.876], [9.029, 7.041, 8.408], [10.364, 6.546, 5.876], [6.956, 3.012, 5.67], [6.589, 1.735, 8.331], [8.534, 3.008, 5.274], [9.867, 3.431, 6.081], [8.472, 10.222, 11.111], [3.932, 9.442, 13.311], [7.341, 9.453, 5.408], [6.091, 7.427, 22.893], [8.483, 9.176, 20.886], [3.283, 0.426, 22.84], [4.834, 3.367, 15.212], [5.762, 2.177, 21.082], [9.9, 0.423, 21.371], [6.09, 0.427, 22.893], [3.234, 9.178, 20.883], [5.411, 5.527, 18.347], [2.012, 7.716, 18.913], [4.508, 3.908, 19.265], [3.225, 2.445, 18.678], [2.491, 0.916, 15.789], [7.234, 9.176, 22.47], [7.101, 6.815, 18.056], [8.157, 2.632, 18.859], [4.649, 7.427, 21.366], [4.577, 7.187, 19.228], [5.8, 0.638, 17.04], [4.132, 0.497, 19.068], [6.75, 3.917, 15.265], [5.762, 5.676, 21.081], [3.233, 2.178, 20.884], [0.841, 0.423, 22.896], [3.233, 5.68, 20.884], [1.92, 9.966, 17.819], [8.531, 3.928, 22.845], [0.444, 3.924, 17.307], [1.986, 5.674, 22.471], [6.09, 3.928, 22.895], [0.511, 9.175, 21.083], [4.283, 2.148, 16.936], [7.236, 5.676, 22.471], [1.986, 2.174, 22.471], [0.586, 0.345, 15.5], [7.235, 2.176, 22.471], [0.841, 3.925, 22.899], [3.281, 3.926, 22.839], [9.858, 7.325, 19.319], [2.582, 10.153, 13.858], [8.483, 2.178, 20.887], [7.642, 8.555, 17.109], [1.564, 7.546, 15.002], [3.283, 7.427, 22.842], [9.898, 7.424, 21.371], [4.65, 3.928, 21.367], [7.141, 4.333, 18.702], [9.862, 9.733, 13.305], [5.869, 9.267, 17.782], [8.68, 5.772, 18.74], [0.511, 5.674, 21.084], [3.15, 2.242, 14.556], [1.911, 4.177, 18.635], [9.967, 0.399, 19.051], [0.51, 2.175, 21.086], [9.758, 0.532, 16.935], [6.619, 1.594, 18.496], [4.02, 10.043, 16.258], [0.842, 7.424, 22.896], [1.987, 9.173, 22.47], [9.898, 3.924, 21.372], [1.646, 2.134, 17.232], [8.532, 7.427, 22.846], [8.532, 0.425, 22.844], [9.685, 8.931, 17.236], [0.476, 9.002, 18.794], [4.65, 0.428, 21.368], [3.659, 8.972, 18.477], [5.761, 9.177, 21.08], [9.775, 3.995, 19.276], [8.483, 5.679, 20.886], [4.512, 4.967, 16.714], [3.836, 7.766, 16.696], [7.332, 0.083, 13.517], [4.0, 5.07, 14.212], [9.585, 6.751, 14.579], [8.641, 3.89, 13.809], [3.758, 7.376, 9.951], [4.157, 8.479, 10.684], [5.884, 1.282, 15.027], [0.857, 9.252, 14.259], [3.184, 6.179, 15.636], [7.527, 4.514, 14.348], [3.76, 8.512, 12.016], [9.331, 2.499, 17.185], [7.823, 0.092, 16.609], [4.122, 8.718, 15.795], [1.967, 5.902, 19.442], [6.128, 0.54, 13.883], [3.548, 1.739, 12.463]]}, "structure_after_r2SCAN": {"cell_angstrom": [10.5, 10.5, 28.0], "elements": "Si Si O O Si O Si O O O O O Si O O O Si O O O O Si O O Si O O O O O Si O O O O O O Si O O Si O O O Si O O O O O O Si O Si O O O Si O Si Si O Si Si Si Si Si O Si O Si O O O O Hf O Hf O O Hf O O Hf Hf Hf O Hf Hf O Hf O O O O O O O O Hf Hf O O O Hf Hf O Hf O O O O O Hf O O Hf Hf O O O Hf O O O O O Hf O O O Hf Hf O O O O Hf Hf Hf O O O O O O O O O O B O Mg Mg B O O O B Mg B Mg", "tags": "111011001010100101001111001110011000111011100111001000000111101000000110222122221111121121111222212122212212221121122211112111211122212211212121111111111111111111", "positions_angstrom": [[3.474, 5.881, 10.352], [0.933, 6.28, 14.78], [9.613, 6.898, 9.943], [8.092, 8.083, 7.568], [0.171, 2.794, 8.867], [9.991, 5.422, 17.072], [3.524, 4.917, 7.594], [3.116, 3.634, 6.65], [1.983, 5.714, 10.991], [4.098, 6.416, 5.102], [8.67, 2.162, 11.864], [0.769, 2.7, 5.673], [1.579, 4.646, 12.14], [2.774, 8.664, 6.072], [2.64, 6.227, 7.235], [7.695, 1.663, 9.488], [5.498, 5.743, 5.734], [10.45, 4.281, 9.56], [1.29, 6.825, 5.146], [4.812, 10.078, 5.666], [4.999, 9.499, 10.06], [9.241, 3.606, 12.25], [2.921, 3.708, 12.308], [3.341, 0.87, 10.744], [6.309, 0.128, 5.86], [5.06, 5.32, 7.241], [7.533, 5.771, 13.925], [4.603, 5.489, 11.481], [3.49, 4.753, 9.19], [6.863, 2.955, 7.303], [2.055, 2.389, 6.629], [5.138, 1.644, 9.066], [7.703, 7.989, 15.268], [10.346, 6.828, 7.487], [1.585, 2.335, 8.187], [8.13, 5.674, 8.581], [5.326, 3.203, 12.972], [8.684, 9.619, 12.624], [5.241, 0.231, 13.034], [6.619, 6.899, 5.678], [4.371, 4.465, 12.688], [10.23, 1.581, 9.845], [0.354, 3.613, 12.057], [3.594, 10.123, 8.101], [2.75, 7.057, 5.841], [1.651, 5.203, 15.863], [8.576, 4.738, 11.271], [4.798, 8.475, 14.443], [6.418, 1.572, 5.101], [9.166, 7.465, 5.246], [8.238, 8.029, 12.719], [3.431, 10.082, 6.495], [10.021, 4.987, 5.736], [7.791, 7.989, 5.961], [2.642, 0.963, 6.131], [6.151, 4.342, 5.127], [6.517, 0.387, 7.445], [8.378, 7.133, 14.057], [1.305, 5.564, 13.397], [4.193, 0.348, 9.495], [8.808, 1.216, 10.552], [9.66, 3.036, 7.656], [9.171, 5.282, 9.868], [9.029, 7.041, 8.408], [10.364, 6.546, 5.876], [6.956, 3.012, 5.67], [6.589, 1.735, 8.331], [8.534, 3.008, 5.274], [9.867, 3.431, 6.081], [8.644, 10.196, 11.082], [4.22, 9.454, 13.248], [7.341, 9.453, 5.408], [6.565, 7.514, 22.855], [8.957, 9.263, 20.848], [3.758, 0.514, 22.802], [5.139, 3.418, 15.158], [6.236, 2.264, 21.044], [10.374, 0.51, 21.333], [6.564, 0.515, 22.855], [3.708, 9.265, 20.846], [5.844, 5.606, 18.276], [2.462, 7.821, 18.938], [4.966, 3.999, 19.231], [3.675, 2.54, 18.634], [2.82, 0.897, 15.779], [7.709, 9.263, 22.432], [7.544, 6.892, 17.986], [8.567, 2.728, 18.842], [5.123, 7.514, 21.328], [5.044, 7.269, 19.181], [6.213, 0.72, 16.968], [4.556, 0.578, 19.019], [7.059, 3.916, 15.308], [6.236, 5.763, 21.043], [3.707, 2.265, 20.846], [1.316, 0.511, 22.858], [3.707, 5.767, 20.846], [2.347, 10.006, 17.707], [9.006, 4.015, 22.807], [0.874, 3.961, 17.319], [2.461, 5.761, 22.433], [6.565, 4.015, 22.857], [0.986, 9.263, 21.045], [4.735, 2.256, 16.92], [7.71, 5.763, 22.433], [2.46, 2.262, 22.433], [0.909, 0.402, 15.452], [7.71, 2.263, 22.434], [1.315, 4.012, 22.861], [3.756, 4.014, 22.801], [10.341, 7.377, 19.28], [2.886, 10.148, 13.856], [8.957, 2.265, 20.849], [8.015, 8.621, 17.016], [1.858, 7.583, 14.97], [3.757, 7.514, 22.804], [10.373, 7.512, 21.333], [5.124, 4.015, 21.329], [7.567, 4.423, 18.696], [10.099, 9.732, 13.282], [6.266, 9.344, 17.712], [9.119, 5.863, 18.693], [0.985, 5.762, 21.046], [3.456, 2.254, 14.574], [2.352, 4.259, 18.626], [10.426, 0.453, 19.021], [0.984, 2.262, 21.048], [10.099, 0.592, 16.884], [7.107, 1.604, 18.448], [4.443, 10.11, 16.181], [1.317, 7.512, 22.858], [2.462, 9.261, 22.432], [10.373, 4.012, 21.334], [2.074, 2.19, 17.228], [9.006, 7.514, 22.808], [9.006, 0.512, 22.806], [10.049, 9.001, 17.216], [0.898, 9.078, 18.731], [5.124, 0.515, 21.33], [4.094, 9.047, 18.438], [6.235, 9.265, 21.042], [10.223, 4.078, 19.245], [8.957, 5.766, 20.848], [4.872, 5.068, 16.686], [4.212, 7.845, 16.653], [7.564, -0.019, 13.486], [4.268, 5.101, 14.176], [9.881, 6.743, 14.59], [8.904, 3.856, 13.809], [3.863, 7.386, 9.91], [4.312, 8.478, 10.622], [6.205, 1.319, 14.936], [1.139, 9.284, 14.181], [3.533, 6.259, 15.601], [7.827, 4.503, 14.371], [4.006, 8.502, 11.982], [9.747, 2.554, 17.189], [8.196, 0.151, 16.491], [4.509, 8.782, 15.734], [2.431, 5.993, 19.412], [6.395, 0.535, 13.814], [3.768, 1.756, 12.436]]}, "run_times": ["melt and quench of 2 cells with the learned potential PET-MAD, 64 runs (162 atoms): 2,674 to 4,575 s each on 4 vCPUs (AMD EPYC, Intel Xeon).", "r²SCAN relaxation, 128 runs (162 atoms): 99 to 1,332 s each on 16 vCPUs (AMD EPYC, Intel Xeon).", "HSE06 single point, 4 runs (162 atoms): 365 to 832 s each on 16 vCPUs (AMD EPYC, Intel Xeon)."]}